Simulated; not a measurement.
{"formula": "SrCuSb", "space_group": "P6_3/mmc", "property": "Seebeck coefficient against doping and temperature", "of": {"carriers": "electrons"}, "method": {"name": "Boltzmann equation at a constant relaxation time, on r²SCAN's bands with spin–orbit coupling and without rVV10", "program": "The DFT code and BoltzTraP2 26.3.1", "known_error": "In our tests on six undoped semimetals at 300 K, it had the wrong sign in four, and missed the measured coefficients by 9 to 177 μV/K. In later tests with the DFT code on ScAs and WSi₂, whose bands overlap by over 1 eV, it had the right signs, and missed their small coefficients by up to 7 μV/K. In our tests on 18 doped crystals with gaps under 1 eV in r²SCAN, it missed 76 measured coefficients by 24 μV/K in the median, and nine in ten by under 100. Our checks add no k-points between the lines that a note describes, so a value can occasionally be off by several times what they show, above all where many bands cross near an edge, as in a supercell."}, "notes": ["Each mass is that of one parabolic band with as many electrons and the same conductivity or Seebeck coefficient. Those are of the electrons alone, and count the undoped crystal's own among them.", "The values without an axis are for grains of all orientations side by side.", "While one sign of carrier conducts, the coefficient depends on how the relaxation time changes with energy, and not on its length. The second set of values has scattering in proportion to the density of states, which in doped crystals missed measurements by more, nearly always falling short, and sometimes had the wrong sign. Among undoped semimetals it had the measured sign in CoSi, NbP, NbAs, TaAs and ScAs, but on r²SCAN's bands not in Fe₂VAl.", "Doping only moves the Fermi level in the static crystal's bands, which is crude at 10²¹ per cm³. Phonon drag and polarons are left out, and whether the crystal can be so doped or so heated isn't calculated."], "caution": "Some of these results are doubtful; see the notes after them.", "structure": {"cell": {"a": 4.494, "c": 8.806}, "sites": [["Sr", "2a", 0, 0, 0], ["Cu", "2c", "1/3", "2/3", 0.25], ["Sb", "2d", "1/3", "2/3", 0.75]], "relaxed_in": "r²SCAN+rVV10", "starting_structure": "a calculated one from the Materials Project"}, "values": {"net_doping_per_cm3": [1e+18, 1e+19, 1e+20, 1e+21], "seebeck_coefficient_microvolt_per_K": {"300 K": [-3, -31, -149, -89], "600 K": [6, -8, -124, -148], "900 K": [16, 8, -70, -175]}, "seebeck_coefficient_with_scattering_by_density_of_states_microvolt_per_K": {"300 K": [49, 59, 115, -26], "600 K": [41, 45, 73, 57], "900 K": [42, 43, 57, 84]}, "seebeck_coefficient_by_axis_microvolt_per_K": {"a": {"300 K": [4, -22, -143, -91], "600 K": [13, 0, -114, -147], "900 K": [25, 18, -58, -171]}, "c": {"300 K": [-68, -106, -183, -77], "600 K": [-56, -75, -187, -150], "900 K": [-63, -73, -157, -196]}}, "conductivity_over_relaxation_time_1e18_per_ohm_m_s": {"300 K": [3.0, 2.9, 4.7, 33], "600 K": [6.2, 6.1, 6.8, 33], "900 K": [11, 11, 11, 32]}, "conductivity_over_relaxation_time_by_axis_1e18_per_ohm_m_s": {"a": {"300 K": [4.0, 3.9, 6.0, 41], "600 K": [8.2, 8.1, 8.8, 41], "900 K": [14, 14, 14, 40]}, "c": {"300 K": [0.91, 0.97, 2.3, 17], "600 K": [2.0, 2.0, 2.8, 16], "900 K": [3.5, 3.5, 4.0, 16]}}, "undoped_seebeck_coefficient_microvolt_per_K": {"300 K": 0, "600 K": 8, "900 K": 16}, "undoped_seebeck_coefficient_with_scattering_by_density_of_states_microvolt_per_K": {"300 K": 48, "600 K": 41, "900 K": 42}, "undoped_seebeck_coefficient_by_axis_microvolt_per_K": {"a": {"300 K": 7, "600 K": 15, "900 K": 26}, "c": {"300 K": -63, "600 K": -54, "900 K": -61}}, "undoped_conductivity_over_relaxation_time_1e18_per_ohm_m_s": {"300 K": 3.0, "600 K": 6.2, "900 K": 11}, "undoped_conductivity_over_relaxation_time_by_axis_1e18_per_ohm_m_s": {"a": {"300 K": 4.0, "600 K": 8.3, "900 K": 14}, "c": {"300 K": 0.91, "600 K": 2.0, "900 K": 3.5}}, "undoped_carriers_of_each_sign_per_cm3": {"300 K": 1.5e+19, "600 K": 3.7e+19, "900 K": 7.4e+19}, "fermi_level_above_the_conduction_band_bottom_eV": {"300 K": [-0.05, -0.04, 0.0, 0.12], "600 K": [-0.11, -0.11, -0.05, 0.1], "900 K": [-0.17, -0.16, -0.11, 0.06]}, "conductivity_mass_in_electron_masses": {"300 K": [0.81, 0.81, 0.82, 0.85], "600 K": [0.85, 0.85, 0.85, 0.88], "900 K": [0.89, 0.89, 0.9, 0.92]}, "seebeck_mass_in_electron_masses": {"300 K": [2.8, 2.8, 2.8, 3.1], "600 K": [3.0, 3.0, 3.0, 3.2], "900 K": [3.0, 3.0, 3.0, 3.0]}, "highest_power_factor_over_relaxation_time_1e10_W_per_m_K2_s": {"300 K": 26, "600 K": 71, "900 K": 99}, "doping_at_that_power_factor_per_cm3": {"300 K": 1e+21, "600 K": 1e+21, "900 K": 1e+21}, "seebeck_coefficient_at_that_power_factor_microvolt_per_K": {"300 K": -89, "600 K": -148, "900 K": -175}, "with_a_coefficient_of_at_least_100_microvolt_per_K": {"highest_power_factor_over_relaxation_time_1e10_W_per_m_K2_s": {"300 K": 25}, "doping_at_that_power_factor_per_cm3": {"300 K": 7e+20}, "seebeck_coefficient_at_that_power_factor_microvolt_per_K": {"300 K": -101}}, "overlap_of_these_bands_eV": 0.06}, "ground_state": {"method": "r²SCAN+rVV10", "program": "dft", "energy_above_hull_meV_per_atom": 0, "magnetic_order": "none"}, "notes_on_the_results": {"notes": ["The undoped crystal's own electrons and holes change the coefficient by 10 μV/K or more up to 10²⁰ per cm³ at 300 K, up to 10²⁰ at 600 K and up to 10²¹ at 900 K, and the second set's often at heavier doping and lower temperature too. Those values, of which some even have their sign reversed, hang on the overlap, and on giving electrons and holes the same relaxation time. r²SCAN can close a real gap. HSE06 gives these bands a gap of 0.23 eV.", "The bands have an overlap of 0.06 eV, against a gap of 0.07 eV without spin–orbit coupling. A narrow gap or an overlap can change much with the method, and these results with it.", "Within 0.3 eV of their bottom, the conduction bands have minima at a point near k = (0.5, 0, 0.25) (6 valleys) and at M (3 valleys, 0.10 eV higher). Here k is in the reciprocal axes of the conventional cell. Valleys with a barrier of under 15 meV between them count as one. Where two bands cross, the interpolation can make the crossing look like a valley.", "The sums count the calculated bands' states within 1.2 eV of the band edges, with BoltzTraP2's limit on the Fermi function's argument (fd._FD_XMAX) set to 60. For the second set, our script finds the mean squared velocity at each energy in bins of 0.005 meV, on up to eight randomly shifted k-meshes.", "BoltzTraP2 interpolated the bands from 639 k-points that symmetry leaves distinct, and misses further points near the edges by about 1 meV. The crystal's lattice planes lie up to 8.8 Å apart, so each k-point near a band edge was put on a line of 20 across the zone, at right angles to those planes. As a check, the sums were repeated with lines of half as many, and with a Fourier series that is smoother from one line to the next, and on a coarser mesh of the interpolated bands, each time with other random shifts. That changes the given tables of Seebeck coefficients and conductivities by 3% or less, with a coefficient's size taken as at least 86 μV/K and at most 500.", "The undoped values hang on the overlap, and the coefficient above all on the assumption that electrons and holes have the same relaxation time.", "The highest power factor is sought among the dopings of 10¹⁷ to 10²¹ per cm³ that give the coefficient the carriers' own sign, and leave the Fermi level within 0.5 eV of the overlap. At 300, 600 and 900 K it is still rising at one of those limits. At 300 K its coefficient is under 100 μV/K in size, so the carriers' own conduction of heat would leave a poor thermoelectric.", "The remaining notes are on the crystal's structure and ground state.", "In r²SCAN+rVV10, a gap as narrow as this crystal's is often half the real one, or less."]}, "run_times": {"this_property": ["r²SCAN single point, 2 runs (6 atoms): 6 s (75 k-points) and 8 s (405 k-points) on 4 vCPUs (AMD EPYC).", "r²SCAN single point with band energies, 3 runs (6 atoms, 196 k-points): from 8 s (bands at 12 k-points) to 12 s (bands at 77 k-points) on 4 vCPUs (AMD EPYC), summing to 28 s.", "r²SCAN+SOC single point with band energies, 3 runs (6 atoms, 196 k-points): from 10 s (bands at 36 k-points) to 18 s (bands at 124 k-points) on 16 vCPUs (AMD EPYC), summing to 45 s.", "r²SCAN+SOC single point with band energies, 3 runs (6 atoms, 196 k-points): from 21 s (bands at 9 k-points) to 1.9 min (bands at 201 k-points) on 4 vCPUs, summing to 3.6 min.", "BoltzTraP2, band interpolation and Boltzmann transport, 4 runs (6 atoms, 6 bands): from 39 s to 67 s (both of those: 639 irreducible k-points) on 4 vCPUs (AMD EPYC), summing to 3.8 min.", "BoltzTraP2, band interpolation and search for valleys (6 atoms, 6 bands, 242 irreducible k-points): 16 s on 4 vCPUs (Intel Xeon).", "Together these used 45 vCPU-minutes."]}}